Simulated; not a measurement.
{"formula": "Mg3In2Al", "space_group": "Cmmm", "property": "orbital make-up of the electronic states", "method": {"name": "r²SCAN, with Löwdin's projections of the states", "program": "our DFT code", "known_error": "In our tests on 61 crystals, our DFT code and VASP agreed within 0.05 eV on a centre and 1 point on a share nine times in ten, but another choice of orbitals often changes a share by 10 to 60% of itself, and typically moves a centre by 0.1 eV, or by 0.3 for an early metal's d and 0.7 for a metal's p."}, "notes": ["Our DFT code projects the states on free atoms' orbitals, made orthogonal by Löwdin's method, and our own script averages over energy, so counts and shares are approximate.", "A shell's centre is the mean energy of the middle 80% of its filled states, over all its element's atoms, and its marks are the means around their 10% and 90% points. Its count includes its share of the bonds, so a formally empty shell has one too.", "Energies are from the Fermi level, and states are counted down to −17 eV. A shell may have gaps between its marks, so its centre is a mean and needn't be a level. Weight in a distant band can pull a mark far out, and the centre too.", "Densities of states are of both spins, and are converged to about 5%, except beside narrow peaks and in dips. Those at the Fermi level are averaged over about 0.1 eV, so beside a steep edge they take in its tail.", "The rest of the states lies in shells that aren't named, such as most elements' outer s, or in no orbital, as between the atoms. Most metals' empty p shells aren't projected on, so their neighbours' counts and shares take in part of that weight.", "These states are calculated without spin–orbit coupling, which would split In 5p."], "structure": {"cell": {"a": 4.429, "b": 13.299, "c": 4.354}, "sites": [["Mg", "2a", 0, 0, 0], ["Mg", "4i", 0, 0.3365, 0], ["In", "4j", 0, 0.161, 0.5], ["Al", "2c", 0.5, 0, 0.5]], "relaxed_in": "r²SCAN", "starting_structure": "a calculated one from the Alexandria database"}, "values": {"filled_shells": {"In 5s": {"electrons_per_atom": 1.4, "centre_eV": -5.55, "lower_mark_eV": -8.5, "upper_mark_eV": -1.5}, "In 5p": {"electrons_per_atom": 2.8, "centre_eV": -3.07, "lower_mark_eV": -6.7, "upper_mark_eV": -0.6}, "Al 3p": {"electrons_per_atom": 2.8, "centre_eV": -3.04, "lower_mark_eV": -6.9, "upper_mark_eV": -0.6}}, "states_at_the_fermi_level_per_eV_per_atom": 0.36, "mean_states_per_eV_per_atom_in_ranges_from_the_fermi_level": {"−1.5 to 0 eV": 0.36, "−0.3 to 0 eV": 0.35, "0 to 0.3 eV": 0.36, "0 to 1.5 eV": 0.38}, "shares_at_the_fermi_level_percent": {"In 5p": 40, "Al 3p": 19, "In 5s": 8, "the rest": 33}, "states_at_the_fermi_level_per_eV_per_atom_of_its_element": {"In 5s": 0.089, "In 5p": 0.43, "Al 3p": 0.41}}, "ground_state": {"method": "r²SCAN", "program": "our DFT code", "energy_above_hull_meV_per_atom": 36, "magnetic_order": "none"}, "notes_on_the_results": {"notes": ["Within 1.5 eV of the Fermi level the density of states, per eV and atom and averaged over about 0.1 eV, is highest (0.44) at +1.35 eV. Within 1.5 eV of the Fermi level it is lowest (0.35) at −0.85 eV."]}, "run_times": {"this_property": ["Our DFT code, r²SCAN single point with density of states (6 atoms, 648 k-points, 3,840-point k-mesh for the density of states): 17 s on 16 vCPUs (AMD EPYC)."]}}